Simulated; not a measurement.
{"formula": "HfTi2Pd4Sb4", "space_group": "I-42m", "property": "band gap", "method": {"name": "HSE06, without phonons or spin–orbit coupling, but for the values that name the coupling", "program": "dft", "known_error": "In our tests on nine compounds of Pd, Pt or Ir without moments, none an oxide, fluoride or chloride, HSE06 missed the measured gap by 0.3 eV on average, either way."}, "notes": ["HSE06's band edges were sought on its k-mesh, at points where the ground state's bands lie at or near their edges, and where its own levels pointed to a narrower gap. So a place that symmetry doesn't fix is usually taken from those bands, and is only rough.", "The change that spin–orbit coupling makes to the gap is from HSE06 made self-consistent with it.", "Coordinates of k are in the reciprocal axes of the conventional cell."], "structure": {"cell": {"a": 6.233, "c": 12.271}, "sites": [["Hf", "2a", 0, 0, 0], ["Ti", "4d", 0, 0.5, 0.25], ["Pd", "8i", 0.2405, 0.2405, 0.1317], ["Sb", "4c", 0, 0.5, 0], ["Sb", "4e", 0, 0, 0.2608]], "relaxed_in": "r²SCAN", "starting_structure": "a calculated one from the Open Quantum Materials Database"}, "values": {"band_gap_eV": 0.97, "gap_type": "indirect", "valence_top_at": "Γ", "conduction_bottom_at": "near k = (0.06, 0, 1)", "least_direct_gap_eV": 1.42, "least_direct_gap_at": "near k = (0.2, 0.2, 0)", "band_gap_with_spin_orbit_eV": 0.93, "least_direct_gap_with_spin_orbit_eV": 1.36}, "ground_state": {"method": "r²SCAN", "program": "dft", "energy_above_hull_meV_per_atom": 5, "band_gap_eV": 0.77, "band_gap_with_spin_orbit_eV": 0.72, "magnetic_order": "none"}, "run_times": {"this_property": ["HSE06 single point with band energies, 2 runs (11 atoms): 24 s (16 k-points, bands at 2 k-points) and 81 s (75 k-points, bands at 7 k-points) on 16 vCPUs (AMD EPYC).", "HSE06+SOC single point with band energies (11 atoms, 16 k-points, bands at 2 k-points): 3.3 min on 16 vCPUs (AMD EPYC).", "Together these used 81 vCPU-minutes."]}}